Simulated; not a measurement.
{"formula": "LaNi2Ga3", "space_group": "Cmcm", "property": "relaxed structure and formation energy", "method": {"name": "r²SCAN", "program": "dft", "known_error": "On alloys and other crystals with few anions or none in our tests, it missed measured formation enthalpies by 0.05 eV per atom and volumes by 1.5% on average. Its competing phases and elements may have used any of our builds. Put on one zero, their energies agreed within 0.13 meV per atom in nine of ten, but about one magnetic run in fifty ended in another state."}, "notes": ["A learned potential took the relaxation's first steps, and DFT finished it. No distortion of lower symmetry was looked for, except any that an order of spins or orbitals brings, so the crystal may be unstable against one.", "The hull is built from a list of measured and predicted phases of these elements, in the same method. Most of those were relaxed by a learned potential and then loosely by DFT, which in a few left the potential's cell as it was.", "In our tests the cohesive energies of 22 transition metals missed by 0.4 eV per atom on average, and a compound carries its elements' errors in proportion.", "The states at the Fermi level are averaged over about 0.1 eV.", "A label such as Ga1 counts that element's sites, in the structure's order.", "The formation energy is relative to double hcp La, ferromagnetic fcc Ni and α-Ga."], "caution": "Some of these results are doubtful; see the notes after them.", "structure": {"cell": {"a": 10.028, "b": 7.786, "c": 5.113}, "sites": [["La", "4c", 0, 0.158, 0.25], ["Ni", "8e", 0.2972, 0, 0], ["Ga", "4c", 0, 0.564, 0.25], ["Ga", "8g", 0.1929, 0.7801, 0.25]], "relaxed_in": "r²SCAN", "before_relaxation": {"source": "a calculated one from the Alexandria database", "space_group": "Cmcm", "cell": {"a": 10.04, "b": 7.887, "c": 5.178}, "sites": [["La", "4c", 0, 0.1598, 0.25], ["Ni", "8e", 0.2957, 0, 0], ["Ga", "4c", 0, 0.562, 0.25], ["Ga", "8g", 0.1907, 0.7813, 0.25]]}}, "values": {"formation_energy_eV_per_atom": -0.613, "energy_above_hull_meV_per_atom": 0, "cohesive_energy_eV_per_atom": 4.24, "band_gap_eV": 0.0, "states_at_fermi_level_per_eV_per_atom": 0.46, "unenhanced_sommerfeld_coefficient_mJ_per_K2_per_mol_of_atoms": 1.08, "density_g_per_cm3": 7.74, "volume_Å3_per_atom": 16.64, "magnetic_order": "none", "dimensions_of_bonding": 3, "is_polar": false, "nearest_neighbours_Å": {"Ni–Ga": 2.38, "La–Ga": 3.16}, "neighbours": {"La": "11 Ga at 3.16 to 3.52 Å, 4 Ni at 3.47 Å and 2 La at 3.55 Å", "Ni": "6 Ga (2 at 2.38, 2 at 2.45 and 2 at 2.53 Å), 2 Ni at 2.56 Å and 2 La at 3.47 Å", "Ga1": "4 Ni at 2.45 Å, 4 Ga (2 at 2.56 and 2 at 2.74 Å) and 3 La (1 at 3.16 and 2 at 3.35 Å)", "Ga2": "4 Ni (2 at 2.38 and 2 at 2.53 Å), 3 Ga (1 at 2.56 and 2 at 2.84 Å) and 4 La (1 at 3.22, 2 at 3.24 and 1 at 3.52 Å)"}, "lowest_mixture_of_other_formulas": [{"formula": "LaNiGa2", "space_group": "Cmmm", "share_of_atoms": 0.462, "formation_energy_eV_per_atom": -0.672, "structure_is_from": "the Materials Project"}, {"formula": "Ni13Ga9", "space_group": "C2/m", "share_of_atoms": 0.282, "formation_energy_eV_per_atom": -0.376, "structure_is_from": "the Materials Project"}, {"formula": "LaNiGa3", "space_group": "I4mm", "share_of_atoms": 0.256, "formation_energy_eV_per_atom": -0.665, "structure_is_from": "OQMD"}], "energy_above_that_mixture_meV_per_atom": -26}, "notes_on_the_results": {"notes": ["Learned potentials relaxed some other structures of this formula and put them higher, and DFT didn't calculate them, so one may still be lower. The nearest is in space group P6/mmm, and is estimated to lie about 40 meV per atom higher.", "The relaxed crystal is itself among the listed phases, one built by analogy with a form of LaNi₂Al₃.", "No lower state came from starting with parallel or opposed spins."]}, "run_times": {"relaxation_and_ground_state": ["The learned potential PET-OMat, first guess at the structure, which DFT may not use (12 atoms): 9 s on 4 vCPUs (Intel Xeon).", "r²SCAN single point, 7 runs (12 atoms): from 14 s (48 k-points, spin-polarised) to 45 s (180 k-points, spin-polarised, light settings) on 4 vCPUs (AMD EPYC), summing to 3.2 min.", "r²SCAN single point, 4 runs: from 10 s (12 atoms, 180 k-points, spin-polarised, light settings) to 17 s (24 atoms, 90 k-points, spin-polarised, light settings) on 16 vCPUs, summing to 51 s.", "r²SCAN relaxation, 2 runs (12 atoms): 12 s (192 k-points, 5 steps) and 15 s (480 k-points, 3 steps) on 16 vCPUs (AMD EPYC).", "r²SCAN single point with band energies (12 atoms, 216 k-points, bands at 222 k-points): 15 s on 16 vCPUs (AMD EPYC).", "Together these used 38 vCPU-minutes."]}}